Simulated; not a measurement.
{"reaction": "[Sn(H₂O)₅]²⁺ + Cl⁻ ⇌ [SnCl(H₂O)₃]⁺ + 2 H₂O", "what": "Binding of Cl⁻, to give Sn(II) with 1 × chloride, at a net charge of +1", "ligand": {"name": "chloride", "as_a_neutral_molecule": "HCl", "SMILES_without_its_movable_protons,_and_with_its_donors_numbered": "[Cl-:1]"}, "about": "An equilibrium in water at 25 °C and infinite dilution, of the sort that decides what wet etches, cleans and polishes dissolve and keep in solution. A complex here has one central atom, and is given in its lowest form found, with whatever number of bound waters that has. Ions and ligands are crossed to fill series, so many of these species would really precipitate, polymerise or react further, or form too slowly to be seen, and none of that is considered.", "series": ["Binding of Cl⁻, to give M(II) with 1 × chloride, at a net charge of +1", "Binding of L, with a charge of −1, to give Sn(II) with 1 × L, at a net charge of +1", "Binding of Cl⁻, to give Sn(II) with n × chloride, at a net charge of +2 − n"], "method": {"solvent": "There are two models of the water, both inside a continuum. The fuller one gives each solute 12 explicit outer waters, beyond any that are bound to its centre. The other has no outer waters. The continuum has no hydrogen bonds, and hydrates small or highly charged ions too weakly, so without outer waters a reaction that neutralises charge is often too favourable by many powers of ten.", "structures": "The learned potential OrbMol-v2, with a cheap continuum and corrections from DFT, searched the number of bound waters, the donors, the protons' places, the shape and the conformation. The lowest forms were then relaxed in B3LYP-D4 by PySCF, in C-PCM water with SMD's radii, with def2-SVP on H to F, def2-TZVP on heavier atoms (less the main groups' f functions), and diffuse functions on N, chalcogens and halogens. They were ranked by their free energy in ωB97M-V, the main method, less 8 kJ/mol for each bound water, which is our estimate of its gain from outer waters. The lowest was given outer waters, as were any close second and any likely form with one or two more bound waters, which may last only among outer ones. The lowest of those was then taken, by that method and the potential's vibrations, or by DFT's own where those were in doubt. It's used in every method. The model with no outer waters uses the form from which that cluster was begun, which needn't be its own lowest. Except under its clusters, a species is described below as it is with no outer waters.", "outer_waters": "The learned potential searched about 250 arrangements of the outer waters on that form, and B3LYP-D4 relaxed the whole of the likeliest cluster in which the solute keeps its protons and ligands. Its vibrations are from one-sided differences of DFT's forces, less the potential's estimate of their anharmonic error. A solute X has the chemical potential of X(H₂O)₁₂, less that of (H₂O)₁₂ at a twelfth of the liquid's concentration. One minimum so stands for the liquid's many arrangements. Bound waters may come off as it relaxes, which leaves more than 12 outer ones, and those further ones are subtracted at water's own chemical potential. The solute's conformation isn't searched again among the waters, so it may keep an inner hydrogen bond that they would really open. A free ligand, or an ion with only water's ligands, usually has the mean of two or three independent searches. Any CCSD(T) value with outer waters is ωB97M-V's, plus what CCSD(T) changes in the reaction without them, in which each proton is for this counted as H₃O⁺ less H₂O. There is none if a species has another form among the waters.", "free_energies": "All methods share the terms for nuclear motion: a rigid rotor with B3LYP-D4's unscaled harmonic vibrations, from differences of its forces, with Grimme's free-rotor entropy for modes under about 100 cm⁻¹. Small imaginary wavenumbers, which waters' nearly free turns often give, count as real. The terms include the spin's multiplicity and the symmetry number, which for a complex and its clusters is that of its donors on the nearest ideal polyhedron, halved if it's chiral and its ligand isn't. A linear complex has the whole molecule's, if that is larger. Other forms, conformers and orbital degeneracy aren't counted. Solutes are at 1 mol/L, and water is the pure liquid.", "further_searches": "The outer waters of [Sn(H₂O)₅]²⁺ were searched three more times than usual, since its first result was in doubt, and it has the mean of the clusters that are given below.", "energies": "Final energies are single points by PySCF, in the def2-TZVPD basis with density fitting, in SMD's continuum of water at 25 °C, with SMD18's radii for Br and I and at least 2 Å for each metal. Elements past Kr have def2's scalar-relativistic core potentials, and there is no other relativity, no spin–orbit coupling and no counterpoise correction. The second continuum is C-PCM, with 1.2 times the van der Waals radii (1.32 Å for H, and at least 2.4 Å for metals) and no surface tensions. The values in a vacuum are on the same structures. There most ions with two or more negative charges don't bind their last electrons, which only the basis holds in. CCSD(T) is a composite estimate of its basis limit in a vacuum, with ωB97M-V's solvation energy added: Hartree–Fock in quadruple zeta, MP2's correlation extrapolated from triple and quadruple zeta (both by PySCF), and Psi4's DLPNO-CCSD(T) less its local MP2 in triple zeta, with its normal cut-offs, but for a tight one on pairs and looser ones on triples. The bases are jun-cc-pV(n+d)Z for H, B to F and Al to Cl, cc-pwCVnZ for the d block, and aug-cc-pwCVnZ less its highest diffuse shell for the heavier p block, with core potentials from Cu on. The d block's outer cores and the heavier p block's d shells are correlated, and other cores are frozen. On 14 small reactions of ours, the local approximation was 0.014 eV (0.6% of their mean size) from canonical CCSD(T) on average, and at most 0.04 eV (3%), and bound every complex a little too weakly.", "water": "With outer waters, a water molecule's chemical potential is the step from (H₂O)₁₂ to (H₂O)₁₃, by the means of about 16 searches of each. Without them, it's that of one molecule in the continuum, at 55.34 mol/L.", "properties": "Charges, spins and Wiberg's bond orders are of ωB97M-V's orbitals in SMD, in intrinsic atomic orbitals that are built on the free atoms' Hartree–Fock orbitals. The frontier levels are that calculation's too, where the lowest empty one is often a diffuse state, and the dipole is about the centre of mass.", "tests": "Of 464 species that were searched again with twice the starts, 13 came out over 14 kJ/mol lower with outer waters, which is 2.5 powers of ten in a constant, and 13 as much higher. The largest fall was 25 kJ/mol. Of 925 searches of outer waters on ions that had several, 1 ended over 25 kJ/mol above their middle one, or the lower of two. Such a stray is left out, but wouldn't be noticed in a complex with a ligand, which nearly always has only one. In 189 reactions with no outer waters, ωB97M-V/def2-QZVPPD was 2.9 kJ/mol from the main method on average (4.2% of their free energies' mean size). In 189 reactions with no outer waters, ωB97M-V by Psi4 was 0.9 kJ/mol from the main method on average (1.3% of their free energies' mean size).", "runs": "The runs below include those on rival forms, whose warnings needn't apply to the forms that are used."}, "results": [{"model": "with 12 outer waters", "equation": "[Sn(H₂O)₅]²⁺ + Cl⁻ ⇌ [SnCl(H₂O)₃]⁺ + 2 H₂O", "known_error": "Against 553 binding constants that were measured, or follow from measured constants, ωB97M-V's values with 12 outer waters were 2.5 powers of ten off on average (50% of their mean size), with a mean error of +1.8. The other methods' average misses were: PBE0-D3(BJ) 3.3, r²SCAN-D4 2.9, CCSD(T) 2.5 (on 131). Between like-charged cases that differ only in the ion or the ligand, the 2741 changes were off by 67% of their measured mean size, and 92% of the 1754 of a power of ten or more had the right sign. Within one oxidation state, the 2708 changes were off by 67% of their measured mean size, and 92% of the 1736 of a power of ten or more had the right sign. The check of ωB97M-V, whose marks were 2 powers of ten, 50% and 85%, was missed. For the 270 with a ligand that we class, like this one, as binding by one donor, the mean error was +0.3, with a standard deviation of 1.9. For the 137 with this case's charges, the mean error was +1.3, with a standard deviation of 2.0. For the 15 with this ion, the mean error was +0.1, with a standard deviation of 3.9. For the 39 with this ligand, the mean error was −1.0, with a standard deviation of 2.0.", "scatter": "Independent searches of one solute's outer waters scatter by about 6 kJ/mol, which here is a standard deviation of about 1.3 in the value.", "log₁₀ K of binding": {"ωB97M-V": 0.3, "PBE0-D3(BJ)": 1.9, "r²SCAN-D4": 0.8, "CCSD(T)": 2.9}, "agreement": "The 4 methods agree in sign, and span 2.6. They share the structures and the model of the water, whose errors aren't in that spread."}, {"model": "with no outer waters", "equation": "[Sn(H₂O)₅]²⁺ + Cl⁻ ⇌ [SnCl(H₂O)₃]⁺ + 2 H₂O", "known_error": "Against 553 binding constants that were measured, or follow from measured constants, ωB97M-V's values with no outer waters were 9.3 powers of ten off on average (185% of their mean size), with a mean error of +9.3. The other methods' average misses were: PBE0-D3(BJ) 10.0, r²SCAN-D4 10.1, LC-ωPBE-D3(BJ) 10.4, CCSD(T) 9.1 (on 188). Between like-charged cases that differ only in the ion or the ligand, the 2741 changes were off by 121% of their measured mean size, and 93% of the 1754 of a power of ten or more had the right sign. Within one oxidation state, the 2708 changes were off by 120% of their measured mean size, and 93% of the 1736 of a power of ten or more had the right sign. The check of ωB97M-V, whose marks were 2 powers of ten, 50% and 85%, was missed. For the 270 with a ligand that we class, like this one, as binding by one donor, the mean error was +6.9, with a standard deviation of 5.1. For the 137 with this case's charges, the mean error was +7.7, with a standard deviation of 4.2. For the 15 with this ion, the mean error was +10.8, with a standard deviation of 7.8. For the 39 with this ligand, the mean error was +8.3, with a standard deviation of 4.2.", "log₁₀ K of binding": {"ωB97M-V": 13.0, "PBE0-D3(BJ)": 14.1, "r²SCAN-D4": 13.5, "LC-ωPBE-D3(BJ)": 14.4, "CCSD(T)": 15.7}, "agreement": "The 5 methods agree in sign, and span 2.7, or 21% of ωB97M-V's value. They share the structures and the model of the water, whose errors aren't in that spread.", "in_another_continuum": {"ωB97M-V in C-PCM": 11.8}}], "free_energy's_parts_kJ_per_mol": {"ωB97M-V energy in a vacuum": -817.8, "ωB97M-V SMD solvation": 775.5, "B3LYP-D4 nuclear motion, with spin and symmetry": -32.1, "total with no outer waters": -74.4, "ωB97M-V change to the model with outer waters": 72.6, "total with 12 outer waters": -1.9}, "species": [{"species": "[Sn(H₂O)₅]²⁺", "spin": "singlet", "coordination_number": 5, "shape": "irregular, and nearest to square pyramidal", "bonds_to_the_centre": [{"donor": "H₂O", "B3LYP-D4_lengths_Å": [2.319, 2.481, 2.482, 2.491, 2.507], "ωB97M-V_bond_orders": [0.33, 0.26, 0.25, 0.25, 0.25]}], "ωB97M-V_charges_e": {"Sn": 1.26, "H₂O, on average": 0.15}, "most_positive_proton": {"on": "O", "ωB97M-V_charge_e": 0.44, "B3LYP-D4_bond_length_Å": 0.973}, "ωB97M-V_levels_eV": {"highest filled": -10.221, "lowest empty": 0.489}, "ωB97M-V_dipole_D": 5.11, "ωB97M-V_SMD_solvation_energy_kJ_per_mol": -917.5, "CCSD_T1_diagnostic": 0.0118, "B3LYP-D4_zero_point_energy_kJ_per_mol": 315.7, "symmetry_number": 4, "searched": {"relaxations by the learned potential": 264, "constitutions ranked by DFT": 10, "forms that DFT began to relax": 6}, "other_forms": [{"form": "[Sn(H₂O)₆]²⁺", "spin": "singlet", "shape": "pentagonal pyramidal", "donors": {"H₂O": 6}, "free_energy_above_it_with_no_outer_waters_kJ_per_mol": {"ωB97M-V": 6.6, "PBE0-D3(BJ)": 8.4, "r²SCAN-D4": 5.4, "LC-ωPBE-D3(BJ)": 10.0}}, {"form": "[Sn(H₂O)₄]²⁺", "spin": "singlet", "shape": "seesaw", "donors": {"H₂O": 4}, "free_energy_above_it_with_no_outer_waters_kJ_per_mol": {"ωB97M-V": 3.4, "PBE0-D3(BJ)": 4.0, "r²SCAN-D4": 6.8, "LC-ωPBE-D3(BJ)": -0.4}}], "forms_compared_with_outer_waters": {"about": "Each is from its own search, and as DFT left it. Their free energies are by ωB97M-V and the learned potential's vibrations, and are unsure by about 10 kJ/mol. ", "forms": [{"form": "[Sn(H₂O)₅]²⁺", "spin": "singlet", "shape": "square pyramidal", "donors": {"H₂O": 5}, "free_energy_kJ_per_mol": 0}, {"form": "[Sn(H₂O)₆]²⁺", "spin": "singlet", "shape": "pentagonal pyramidal", "donors": {"H₂O": 6}}]}, "its_clusters_with_outer_waters": [{"hydrogen_bonds_given_to_the_outer_waters": 8, "hydrogen_bonds_taken_from_them": 2, "ωB97M-V_charge_on_them_e": 0.56, "B3LYP-D4_bonds_to_the_centre_Å": {"H₂O": [2.218, 2.295, 2.387, 2.653, 2.821]}, "ωB97M-V_chemical_potential_less_that_with_no_outer_waters_kJ_per_mol": -32.2}, {"hydrogen_bonds_given_to_the_outer_waters": 9, "hydrogen_bonds_taken_from_them": 3, "ωB97M-V_charge_on_them_e": 0.55, "B3LYP-D4_bonds_to_the_centre_Å": {"H₂O": [2.281, 2.332, 2.442, 2.587, 2.758]}, "ωB97M-V_chemical_potential_less_that_with_no_outer_waters_kJ_per_mol": -6.0}, {"hydrogen_bonds_given_to_the_outer_waters": 9, "hydrogen_bonds_taken_from_them": 2, "ωB97M-V_charge_on_them_e": 0.58, "B3LYP-D4_bonds_to_the_centre_Å": {"H₂O": [2.224, 2.322, 2.39, 2.698, 2.752]}, "ωB97M-V_chemical_potential_less_that_with_no_outer_waters_kJ_per_mol": -17.1}, {"hydrogen_bonds_given_to_the_outer_waters": 10, "hydrogen_bonds_taken_from_them": 2, "ωB97M-V_charge_on_them_e": 0.6, "B3LYP-D4_bonds_to_the_centre_Å": {"H₂O": [2.259, 2.321, 2.441, 2.565, 2.777]}, "ωB97M-V_chemical_potential_less_that_with_no_outer_waters_kJ_per_mol": -20.9}, {"hydrogen_bonds_given_to_the_outer_waters": 10, "hydrogen_bonds_taken_from_them": 2, "ωB97M-V_charge_on_them_e": 0.63, "B3LYP-D4_bonds_to_the_centre_Å": {"H₂O": [2.229, 2.364, 2.514, 2.525, 2.742]}, "ωB97M-V_chemical_potential_less_that_with_no_outer_waters_kJ_per_mol": -21.6}]}, {"species": "Cl⁻", "spin": "singlet", "ωB97M-V_most_negative_donor's_charge_e": -1.0, "ωB97M-V_levels_eV": {"highest filled": -8.9, "lowest empty": 2.17}, "ωB97M-V_dipole_D": 0.0, "ωB97M-V_SMD_solvation_energy_kJ_per_mol": -269.7, "CCSD_T1_diagnostic": 0.0066, "B3LYP-D4_zero_point_energy_kJ_per_mol": 0.0, "symmetry_number": 1, "its_clusters_with_outer_waters": [{"hydrogen_bonds_given_to_the_outer_waters": 0, "hydrogen_bonds_taken_from_them": 4, "ωB97M-V_charge_on_them_e": -0.25, "ωB97M-V_chemical_potential_less_that_with_no_outer_waters_kJ_per_mol": -32.2}, {"hydrogen_bonds_given_to_the_outer_waters": 0, "hydrogen_bonds_taken_from_them": 4, "ωB97M-V_charge_on_them_e": -0.27, "ωB97M-V_chemical_potential_less_that_with_no_outer_waters_kJ_per_mol": -30.5}, {"hydrogen_bonds_given_to_the_outer_waters": 0, "hydrogen_bonds_taken_from_them": 4, "ωB97M-V_charge_on_them_e": -0.26, "ωB97M-V_chemical_potential_less_that_with_no_outer_waters_kJ_per_mol": -31.9}]}, {"species": "[SnCl(H₂O)₃]⁺", "spin": "singlet", "coordination_number": 4, "shape": "seesaw", "opposite_each_other": ["H₂O and H₂O"], "bonds_to_the_centre": [{"donor": "Cl", "B3LYP-D4_lengths_Å": [2.499], "ωB97M-V_bond_orders": [0.73]}, {"donor": "H₂O", "B3LYP-D4_lengths_Å": [2.349, 2.495, 2.497], "ωB97M-V_bond_orders": [0.32, 0.24, 0.24]}], "ωB97M-V_charges_e": {"Sn": 1.1, "Cl": -0.55, "H₂O, on average": 0.15}, "most_positive_proton": {"on": "O", "ωB97M-V_charge_e": 0.438, "B3LYP-D4_bond_length_Å": 0.974}, "ωB97M-V_levels_eV": {"highest filled": -9.867, "lowest empty": 0.505}, "ωB97M-V_dipole_D": 10.74, "ωB97M-V_SMD_solvation_energy_kJ_per_mol": -350.1, "CCSD_T1_diagnostic": 0.0123, "B3LYP-D4_zero_point_energy_kJ_per_mol": 191.4, "symmetry_number": 1, "searched": {"relaxations by the learned potential": 264, "constitutions ranked by DFT": 10, "forms that DFT began to relax": 7}, "other_forms": [{"form": "[SnCl(H₂O)₄]⁺", "spin": "singlet", "shape": "square pyramidal", "donors": {"Cl": 1, "H₂O": 4}, "free_energy_above_it_with_no_outer_waters_kJ_per_mol": {"ωB97M-V": 12.1, "PBE0-D3(BJ)": 12.6, "r²SCAN-D4": 10.4, "LC-ωPBE-D3(BJ)": 15.8}}, {"form": "[SnCl(H₂O)₂]⁺", "spin": "singlet", "shape": "trigonal pyramidal", "donors": {"Cl": 1, "H₂O": 2}, "free_energy_above_it_with_no_outer_waters_kJ_per_mol": {"ωB97M-V": 5.5, "PBE0-D3(BJ)": 4.6, "r²SCAN-D4": 7.7, "LC-ωPBE-D3(BJ)": 2.5}}], "B3LYP-D4_harmonic_wavenumbers_cm⁻¹": "17i 77 85 98 113 114 119 145 183 218 247 289 388 407 474 515 533 632 1576 1578 1582 3717 3733 3735 3797 3811 3813", "B3LYP-D4_atoms_Å": "Sn 0.000 0.000 0.000; Cl -1.647 1.852 0.318; O 0.480 -0.047 2.299; O -1.806 -1.461 0.910; O 1.702 1.807 0.263; H -0.256 -0.331 2.870; H 0.807 0.790 2.674; H -2.244 -1.163 1.726; H -1.494 -2.362 1.102; H 1.530 2.468 0.956; H 2.593 1.465 0.454", "forms_compared_with_outer_waters": {"about": "Each is from its own search, and as DFT left it. Their free energies are by ωB97M-V and the learned potential's vibrations, and are unsure by about 10 kJ/mol. ", "forms": [{"form": "[SnCl(H₂O)₃]⁺", "spin": "singlet", "shape": "seesaw", "donors": {"Cl": 1, "H₂O": 3}, "free_energy_kJ_per_mol": 0}, {"form": "[SnCl(H₂O)₄]⁺", "spin": "singlet", "shape": "square pyramidal", "donors": {"Cl": 1, "H₂O": 4}, "free_energy_kJ_per_mol": 20}]}, "its_clusters_with_outer_waters": [{"hydrogen_bonds_given_to_the_outer_waters": 6, "hydrogen_bonds_taken_from_them": 1, "ωB97M-V_charge_on_them_e": 0.38, "B3LYP-D4_bonds_to_the_centre_Å": {"Cl": [2.52], "H₂O": [2.3, 2.488, 2.516]}, "ωB97M-V_chemical_potential_less_that_with_no_outer_waters_kJ_per_mol": 3.4}], "the_first_cluster's_B3LYP-D4_atoms_Å": "Sn 0.000 0.000 0.000; Cl -2.049 1.034 -1.039; O 0.260 1.803 1.404; O -1.570 -0.690 1.803; O 1.178 1.711 -1.420; H -0.218 1.759 2.280; H 0.126 2.692 0.969; H -1.609 0.015 2.486; H -1.212 -1.477 2.293; H 0.866 2.598 -1.131; H 2.148 1.709 -1.231; O 2.397 5.431 0.625; H 2.590 6.400 0.604; H 2.788 5.084 1.466; O 3.845 1.923 -0.772; H 4.552 1.387 -1.163; H 4.025 2.862 -1.035; O 5.341 7.037 -1.099; H 4.961 6.148 -1.292; H 5.497 7.440 -1.967; O -0.928 1.245 3.699; H -0.286 0.652 4.167; H -1.298 1.847 4.361; O 4.005 4.581 -1.375; H 3.501 4.657 -2.201; H 3.373 4.870 -0.661; O 3.248 8.031 0.400; H 2.690 8.618 -0.134; H 4.007 7.789 -0.186; O 0.834 -0.623 4.590; H 1.609 -0.647 3.964; H 1.207 -0.669 5.483; O 2.804 -0.784 2.752; H 2.422 -1.283 2.012; H 2.953 0.127 2.392; O 3.532 4.279 2.825; H 3.376 3.341 2.547; H 3.031 4.385 3.648; O 3.016 1.778 1.841; H 2.044 1.845 1.707; H 3.389 1.800 0.927; O -0.573 -2.670 3.383; H -0.036 -2.038 3.919; H 0.074 -3.263 2.970; O 0.251 3.985 -0.087; H 0.970 4.620 0.172; H -0.532 4.515 -0.298"}], "run_times": ["a search by a learned potential (OrbMol-v2, with a cheap continuum), with single points by B3LYP-D4 in C-PCM water in PySCF, 3 runs (3 to 19 atoms): 18 to 232 s each on 8 vCPUs (AMD EPYC).", "relaxation of the likeliest forms by B3LYP-D4 in C-PCM water, in PySCF, 4 runs (13 to 19 atoms): 113 to 466 s each on 8 vCPUs (AMD EPYC, Intel Xeon).", "a search by a learned potential (OrbMol-v2, with a cheap continuum), with single points and forces by B3LYP-D4 in C-PCM water in PySCF, 2 runs (17 to 19 atoms): 124 to 189 s each on 8 vCPUs (AMD EPYC).", "relaxation of the likeliest forms by B3LYP-D4 in C-PCM water, in PySCF (3 atoms): 17 s on 4 vCPUs (AMD EPYC).", "vibrations by B3LYP-D4 in C-PCM water, in PySCF, 4 runs (3 to 13 atoms): 5 to 442 s each on 4 vCPUs (AMD EPYC).", "def2-TZVPD single points in PySCF, in four functionals in SMD water, and in ωB97M-V also in C-PCM and a vacuum, 10 runs (1 to 19 atoms): 9 to 294 s each on 4 vCPUs (AMD EPYC, Intel Xeon).", "vibrations by B3LYP-D4 in C-PCM water, in PySCF, 3 runs (14 to 19 atoms): 162 to 443 s each on 16 vCPUs (AMD EPYC).", "a search of outer waters by a learned potential (OrbMol-v2, with a cheap continuum), 12 runs (37 to 55 atoms): 419 to 1,226 s each on 32 vCPUs (AMD EPYC, Intel Xeon).", "relaxation with outer waters by B3LYP-D4 in C-PCM water, in PySCF, 12 runs (37 to 55 atoms): 310 to 1,214 s each on 16 vCPUs (AMD EPYC, Intel Xeon).", "def2-TZVPD single points in PySCF, in three functionals in SMD water, 9 runs (47 to 55 atoms): 682 to 1,086 s each on 16 vCPUs (AMD EPYC, Intel Xeon).", "vibrations with outer waters by B3LYP-D4 in C-PCM water, in PySCF, 15 runs (37 to 52 atoms): 642 to 1,856 s each on 32 vCPUs (AMD EPYC, Intel Xeon).", "single point by B3LYP-D4 in C-PCM water, in PySCF (1 atoms): 11 s on 4 vCPUs (AMD EPYC).", "def2-TZVPD single points in PySCF, in three functionals in SMD water, 3 runs (37 atoms): 535 to 639 s each on 8 vCPUs (AMD EPYC, Intel Xeon)."]}